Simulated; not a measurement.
{"formula": "Rh3Pt5", "space_group": "Cmmm", "property": "magnetocrystalline anisotropy and orbital moments", "method": {"name": "r²SCAN with spin–orbit coupling, in the projected form, by second variation, summed by tetrahedra, without the spins' canting", "program": "dft", "known_error": "On 20 ferromagnetic metals in our tests, given their measured structures and orders, it had the measured easy direction for 16 and the anisotropy constant within a factor of two for 10, but another order can reverse its sign. r²SCAN has no unique form for spins that can tilt. On 60 random magnets with small cells, in the DFT code but with smearing, older PAW data and coarser k-meshes, the spin–orbit part in its multicollinear form, which we trust less, differed from the projected form's by a median of 21%, and had the other sign for 6."}, "notes": ["The anisotropy field is 2K/M, the magnetic hardness is √(K/μ₀M²), and the bound on the energy product is for a coercivity as large as that field.", "With so heavy an element, second variation can be a third off a self-consistent result.", "The anisotropy is for 0 K, and includes the dipolar energy. We haven't tested the orbital moments against measurements.", "An element's sites are numbered as they come in the structure.", "The remaining notes are on the crystal's structure and ground state.", "The magnetic orders were compared without spin–orbit coupling, which is strong on Rh, and can change which is lowest.", "r²SCAN can give a metal moments that are too large, or that the real one lacks, and can choose the wrong order."], "structure": {"cell": {"a": 7.807, "b": 7.769, "c": 3.895}, "sites": [["Rh", "2a", 0, 0, 0], ["Rh", "4j", 0, 0.248, 0.5], ["Pt", "2b", 0.5, 0, 0], ["Pt", "4e", 0.25, 0.25, 0], ["Pt", "4h", 0.247, 0, 0.5]], "relaxed_in": "r²SCAN", "starting_structure": "a calculated one from the Alexandria database"}, "values": {"anisotropy_constant_MJ_per_m3": 2.09, "anisotropy_energy_meV_per_magnetic_atom": 0.51, "easy_axis": "a", "hard_axis": "b", "direction_is_clear_of_the_k_point_error": true, "anisotropy_field_T": 12, "magnetic_hardness_parameter": 3.84, "bound_on_the_energy_product_kJ_per_m3": 35, "spin_magnetisation_T": 0.42, "orbital_moments_μB": {"spins along a": {"Rh1": 0.04, "Rh2": 0.075, "Pt1": 0.056, "Pt2": 0.064, "Pt3": 0.064}, "spins along c": {"Rh1": 0.058, "Rh2": 0.064, "Pt1": 0.053, "Pt2": 0.062, "Pt3": 0.059}}}, "ground_state": {"method": "r²SCAN", "program": "dft", "energy_above_hull_meV_per_atom": 9, "magnetic_order": "ferromagnetic"}, "notes_on_the_results": {"notes": ["Spin–orbit coupling is added to the collinear state by second variation. In r²SCAN the spin moments within atomic spheres are Rh1 0.93, Rh2 0.76, Pt1 0.31, Pt2 0.41, Pt3 0.40 μB. The magnetic atoms are taken to be those of Rh1 and Rh2.", "The easiest direction is a. Spins along c cost 0.51 meV per magnetic atom more, and along b, the hardest, 0.57. The barrier between the first two is K = 2.09 MJ/m³, to within about 0.18 from the k-points and how they are summed.", "In meV per magnetic atom, the energy along c less that along a is made of +0.51 from spin–orbit coupling in second variation with smearing, +0.00 from removing the smearing and +0.00 from the dipolar fields between the atoms (without a sample's shape). Half the change in each element's spin–orbit energy is Rh −0.28, Pt +0.42. That splits what two elements cause together equally between them, and would add up to the first part if second order were exact. Here the shares add up to +0.14, which is far from it, so they are at best a rough guide to which element causes the anisotropy.", "Orbital moments are means over a site's atoms, projected on orthogonalised (Löwdin) atomic orbitals, in second variation, and positive where parallel to the atom's spin.", "The dipolar part is summed over the spin density of the run without spin–orbit coupling. It leaves out each atom's field on itself, taking an atom to be all the points that lie nearest to it.", "In its projected form, r²SCAN sees the spin density only along the direction that is being tested, so a tilt of the spins away from that direction has no exchange field. Symmetry lets the spins cant when they lie along some of these directions. The projected form leaves out the energy of that canting, which can exceed the whole anisotropy, and reverse its sign.", "The moments in this calculation differ from the ground state's by up to 0.14 μB, so it may be in another electronic state, with another anisotropy.", "By the DFT code's own check, second variation's spin–orbit part may be off even in sign, through terms of higher order in the coupling or too coarse a k-mesh.", "The finest k-mesh has 11,664 points. The directions' energies are summed on it by tetrahedra, which have no smearing but converge more slowly with the k-mesh. The density, the spin and orbital moments and the elements' shares have a Gaussian smearing of 0.1 eV. The PAW data and the cutoff, of 627 eV, are the defaults of the DFT code.", "The remaining notes are on the crystal's structure and ground state.", "Spin–orbit coupling takes the ground state's largest spin moment from 0.71 to 0.40 μB."]}, "run_times": {"this_property": ["r²SCAN single point (8 atoms, 432 k-points, spin-polarised): 53 s on 8 vCPUs (Intel Xeon).", "NumPy and SciPy, dipolar sum over the spin density: 6 s on 8 vCPUs (Intel Xeon).", "r²SCAN single point with force-theorem magnetic anisotropy, continued from the converged state, 2 runs (8 atoms, 432 k-points, spin-polarised): 5.4 min (3,456-point k-mesh for the non-self-consistent bands) and 13 min (11,664-point k-mesh for the non-self-consistent bands) on 8 vCPUs (Intel Xeon).", "Together these used 2.5 vCPU-hours."]}}